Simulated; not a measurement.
{"formula": "Sr4RhPd", "space_group": "C2/c", "property": "orbital make-up of the electronic states", "method": {"name": "r²SCAN, with Löwdin's projections of the states", "program": "our DFT code", "known_error": "In our tests on 61 crystals, our DFT code and VASP agreed within 0.05 eV on a centre and 1 point on a share nine times in ten, but another choice of orbitals often changes a share by 10 to 60% of itself, and typically moves a centre by 0.1 eV, or by 0.3 for an early metal's d and 0.7 for a metal's p."}, "notes": ["Our DFT code projects the states on free atoms' orbitals, made orthogonal by Löwdin's method, and our own script averages over energy, so counts and shares are approximate.", "A shell's centre is the mean energy of the middle 80% of its filled states, over all its element's atoms, and its marks are the means around their 10% and 90% points. Its count includes its share of the bonds, so a formally empty shell has one too.", "Energies are from the Fermi level, and states are counted down to −12 eV. A shell may have gaps between its marks, so its centre is a mean and needn't be a level. Weight in a distant band can pull a mark far out, and the centre too.", "Densities of states are of both spins, and are converged to about 5%, except beside narrow peaks and in dips. Those at the Fermi level are averaged over about 0.1 eV, so beside a steep edge they take in its tail.", "The rest of the states lies in shells that aren't named, such as most elements' outer s, or in no orbital, as between the atoms. Most metals' empty p shells aren't projected on, so their neighbours' counts and shares take in part of that weight.", "The empty d shell of Sr is projected on for the shares, and not for the counts.", "The d shell of Sr is wide enough to take in part of the neighbours' states, so its weight at the Fermi level can be too high."], "values": {"filled_shells": {"Rh 4d": {"electrons_per_atom": 9.0, "centre_eV": -1.68, "lower_mark_eV": -2.1, "upper_mark_eV": -1.2}, "Pd 4d": {"electrons_per_atom": 9.7, "centre_eV": -2.54, "lower_mark_eV": -2.7, "upper_mark_eV": -2.3}}, "states_at_the_fermi_level_per_eV_per_atom": 0.54, "mean_states_per_eV_per_atom_in_ranges_from_the_fermi_level": {"−1.5 to 0 eV": 0.64, "−0.3 to 0 eV": 0.51, "0 to 0.3 eV": 0.52, "0 to 1.5 eV": 0.77}, "shares_at_the_fermi_level_percent": {"Sr 4d": 62, "Rh 4d": 8, "Pd 4d": 3, "the rest": 28}, "states_at_the_fermi_level_per_eV_per_atom_of_its_element": {"Sr 4d": 0.5, "Rh 4d": 0.24, "Pd 4d": 0.089}}, "structure": {"cell": {"a": 8.969, "b": 13.268, "c": 6.922, "beta": 104.82}, "sites": [["Sr", "8f", 0.095, 0.1745, 0.0262], ["Sr", "8f", 0.1971, 0.4332, 0.4474], ["Rh", "4e", 0, 0.0021, 0.25], ["Pd", "4e", 0, 0.629, 0.25]], "relaxed_in": "r²SCAN", "starting_structure": "a calculated one from the Alexandria database"}, "ground_state": {"method": "r²SCAN", "program": "our DFT code", "energy_above_hull_meV_per_atom": 45, "magnetic_order": "none"}, "notes_on_the_results": {"notes": ["Within 1.5 eV of the Fermi level the density of states, per eV and atom and averaged over about 0.1 eV, is highest (1.18) at the lower end of that range. Within 1.5 eV of the Fermi level it is lowest (0.46) at −0.50 eV.", "The remaining notes are on the crystal's structure and ground state.", "Another structure of this formula, one from OQMD in space group C2/c too but with its atoms arranged differently, lies 32 meV per atom below the crystal."]}, "run_times": {"this_property": ["Our DFT code, r²SCAN single point with density of states, 2 runs (12 atoms, 150 k-points, 810-point k-mesh for the density of states): 60 s to 1.9 min each on 16 vCPUs.", "Of these, the runs added for the analysis of the shells (methods run: r²SCAN) used 30 vCPU-minutes.", "Of these, the runs added for the analysis of the Fermi level (methods run: r²SCAN) used 16 vCPU-minutes.", "A calculation may also rest on runs that weren't added for it."]}}